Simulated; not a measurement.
{"formula": "PtV5Te12", "space_group": "Cm", "property": "magnetic ground state among collinear orders", "method": {"name": "r²SCAN+rVV10", "program": "dft", "known_error": "On metals of V to Ni other than oxides and halides in our tests, it told rightly whether a magnet has a net moment or is an antiferromagnet in 82 of 96, made strong magnets' net moments 14% too large on average, and gave moments to 13 of 22 that have no magnetic order. Its competing phases and elements may have used any of our builds. Put on one zero, their energies agreed within 0.13 meV per atom in nine of ten, but about one magnetic run in fifty ended in another state."}, "notes": ["The moments are spins alone, and a site's is that within a sphere whose radius is about 0.4 of its atom's shortest bond.", "A label such as V1 counts that element's sites, in the structure's order.", "The values with spin–orbit coupling rest on a further run, with no atom moved and the spins started along c. All the others leave it out.", "The polarisation is averaged over about 0.1 eV.", "Moments that are too large can reverse the polarisation's sign, as they do in iron.", "In our tests, without rVV10, r²SCAN made most magnetic metals' net moments too large, a few by over half. A weak moment can be several times too large, and even a large one may not be real."], "caution": "Some of these results are doubtful; see the notes after them.", "values": {"magnetic_order": "ferromagnetic", "kind_of_order_is_decided_in_this_method": false, "net_moment_μB_per_formula_unit": 7.55, "magnetisation_T": 0.19, "site_moments_μB": {"V1": 1.62, "V2": 1.75, "V3": 1.57, "Te1": -0.14, "Te4": -0.12, "Te2": -0.09, "Te3": -0.09, "Te5": -0.12, "Te8": -0.14, "Te6": -0.08, "Te7": -0.05}, "spin_polarisation_at_fermi_level_percent": 36, "with_spin_orbit": {"sizes_of_spin_moments_μB": {"V": {"from": 1.58, "to": 1.74}}, "net_spin_moment_μB_per_formula_unit": 7.45}, "without_it_on_the_same_k_points": {"sizes_of_spin_moments_μB": {"V": {"from": 1.57, "to": 1.75}}, "net_spin_moment_μB_per_formula_unit": 7.43}, "list_of_orders_from_another_structure_or_filling": [{"order": "parallel spins", "energy_meV_per_magnetic_atom": 0}, {"order": "spins opposed in none of the V–V pairs at 3.40 Å, none at 3.76 Å and half at 6.84 Å", "energy_meV_per_magnetic_atom": 1.0}, {"order": "spins opposed in none of the V–V pairs at 3.40 Å, none at 3.76 Å and all at 6.84 Å", "energy_meV_per_magnetic_atom": 6.1}, {"order": "spins opposed in none of the V–V pairs at 3.40 Å, all at 3.76 Å and none at 6.84 Å", "energy_meV_per_magnetic_atom": 10.3}, {"order": "spins opposed in all of the V–V pairs at 3.40 Å, none at 3.76 Å and half at 6.84 Å", "energy_meV_per_magnetic_atom": 26}]}, "structure": {"cell": {"a": 6.502, "b": 11.151, "c": 13.225, "beta": 99.38}, "sites": [["Pt", "2a", 0, 0, 0], ["V", "2a", 0.4471, 0, 0.5011], ["V", "4b", 0.443, 0.1422, 0.9984], ["V", "4b", 0.4989, 0.3321, 0.4964], ["Te", "2a", 0.1015, 0, 0.3647], ["Te", "2a", 0.2454, 0, 0.8547], ["Te", "2a", 0.7018, 0, 0.1239], ["Te", "2a", 0.8408, 0, 0.6133], ["Te", "4b", 0.1123, 0.339, 0.3751], ["Te", "4b", 0.1672, 0.1801, 0.1228], ["Te", "4b", 0.2642, 0.3332, 0.8864], ["Te", "4b", 0.3612, 0.1715, 0.6291]], "relaxed_in": "r²SCAN+rVV10", "starting_structure": "a calculated one from the Alexandria database"}, "ground_state": {"method": "r²SCAN+rVV10", "program": "dft", "energy_above_hull_meV_per_atom": 107}, "notes_on_the_results": {"notes": ["By their coarse meshes of k-points, the list's energies can be several meV off.", "The runs in the list of orders had another structure, spin state or filling of the orbitals than the ground state, so their energies don't measure the coupling of its spins.", "The crystal's relaxation began in space group C2/m with 18 atoms in the primitive cell, and didn't keep that symmetry.", "The magnetic order is undecided, since the lowest states are too close to rank with confidence. One of them has opposed spins and no net moment, and the values are for another.", "This is the lowest state found from 33 collinear starts. The list's distances and energies, per V, are from rougher runs with fewer k-points, on the structure to which parallel spins first relaxed. With the two compared states relaxed and with the full k-points, the best other state lies 0.7 meV per V higher. The list leaves out further states, from +10.8 up.", "Parallel spins gain 22 meV per V by a distortion that changes the crystal's symmetry, to which an opposed order led, and the comparison allows for that."]}}